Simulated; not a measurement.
{"series": "Guests put into the same voids of amorphous W₃₉Si₂₃N₃₈", "what_changes": "the guest", "about": "These values are gathered from the members' own records, and the series may have further members that aren't given here. A pair of members is compared in the methods that have both. The methods disagree on it if two put it in opposite orders, each by more than any stated margin, and it's otherwise too close to tell if one is within that margin. Signs are counted likewise. A percentage is null where the mean size is within the margin. Agreement between methods doesn't show that they're right.", "quantities": [{"quantity": "the mean solution energy of an extra atom that was put into a void, against its element, in eV", "methods_and_checks": ["Plane-wave PAW DFT, on paths that a learned potential proposed, in cells of 100 to 120 atoms that learned potentials quenched. The other methods are single points on them, and PBEsol's and RPBE's are scaled to their own volumes. This missed its check. It rests on three loose measurements of Cu's activation energy, with a mark of 25% on average. The last probably includes the energy of solution, and our mean top over the element is 58% under it. We found no value that we could use for amorphous Ta–N, Ta–Si–N, Ti–Si–N, W–N or a carbide. In 32 scored cases in metallic glasses the same barrier was on average 53% off, and too low in all. So these single hops' barriers and rates shouldn't be taken for those of long-range diffusion. No solution energy was checked. Sites differ, so in nitrides and carbides a case's mean solution energy has a standard error of about 0.24 eV (34% of its typical size), and its mean barrier one of 0.23 eV (18%). In other hosts those are 0.16 eV (26%) and 0.18 eV (16%)."], "members": [{"member": "Li", "note": "Its record has doubts on 1 of 6 places.", "r²SCAN": -1.34, "PBEsol": -1.37, "RPBE": -1.12}, {"member": "Be", "note": "Its record has doubts on 1 of 6 places.", "r²SCAN": -0.81, "PBEsol": -0.94, "RPBE": -0.64}, {"member": "B", "note": "Its record has doubts on 1 of 6 places.", "r²SCAN": -0.09, "PBEsol": -0.16}, {"member": "Na", "note": "Its record has doubts on 1 of 6 places.", "PBEsol": -0.43, "RPBE": -0.07}, {"member": "Mg", "note": "Its record has doubts on 3 of 6 places.", "PBEsol": -1.22, "RPBE": -0.83}, {"member": "Al", "note": "Its record has doubts on 1 of 6 places.", "r²SCAN": -0.85, "PBEsol": -0.97, "RPBE": -0.59}, {"member": "Si", "note": "In 1 of 6 places it took a host atom's site. Its record has doubts on 2 of 6 places.", "r²SCAN": -0.24, "PBEsol": -0.51, "RPBE": -0.07}, {"member": "K", "note": "In 1 of 6 places it took a host atom's site. Its record has doubts on 2 of 6 places.", "PBEsol": 0.16, "RPBE": 0.81}, {"member": "Ti", "note": "In 1 of 6 places it took a host atom's site. Its record has doubts on 4 of 6 places.", "r²SCAN": -2.15, "PBEsol": -2.3, "RPBE": -1.79}, {"member": "V", "note": "Its record has doubts on 4 of 6 places.", "PBEsol": -1.29, "RPBE": -0.88}, {"member": "Cr"}, {"member": "Mn"}, {"member": "Fe"}, {"member": "Co"}, {"member": "Ni"}, {"member": "Cu", "PBEsol": 0.17, "RPBE": 0.42}, {"member": "Zn", "note": "Its record has doubts on 3 of 6 places.", "r²SCAN": 0.18, "PBEsol": 0.03, "RPBE": 0.42}, {"member": "Ga", "note": "Its record has doubts on 1 of 6 places.", "r²SCAN": 0.1, "PBEsol": -0.27, "RPBE": 0.2}, {"member": "Ge", "note": "In 1 of 6 places it took a host atom's site. Its record has doubts on 1 of 6 places.", "r²SCAN": 0.87, "PBEsol": 0.43, "RPBE": 0.89}, {"member": "Y", "note": "In 1 of 6 places it took a host atom's site. Its record has doubts on 2 of 6 places.", "r²SCAN": -2.4, "PBEsol": -2.52, "RPBE": -2.07}, {"member": "Zr", "note": "Its record has doubts on 2 of 6 places.", "PBEsol": -2.24, "RPBE": -1.7}, {"member": "Nb", "note": "In 1 of 6 places it took a host atom's site. Its record has doubts on 4 of 6 places.", "r²SCAN": -1.1, "PBEsol": -1.29, "RPBE": -0.82}, {"member": "Mo", "note": "Its record has doubts on 3 of 6 places.", "r²SCAN": -0.14, "PBEsol": -0.45, "RPBE": -0.02}, {"member": "Ru", "note": "In 1 of 6 places it took a host atom's site. Its record has doubts on 4 of 6 places.", "PBEsol": 0.12, "RPBE": 0.48}, {"member": "Rh", "note": "Its record has doubts on 3 of 6 places.", "r²SCAN": -0.12, "PBEsol": -0.28, "RPBE": 0.01}, {"member": "Ag", "note": "Its record has doubts on 2 of 6 places.", "PBEsol": 0.42, "RPBE": 0.86}, {"member": "In", "note": "Its record has doubts on 1 of 6 places.", "r²SCAN": 0.76, "PBEsol": 0.5, "RPBE": 1.02}, {"member": "Sn", "note": "In 1 of 6 places it took a host atom's site. Its record has doubts on 4 of 6 places.", "r²SCAN": 1.03, "PBEsol": 0.67, "RPBE": 1.18}, {"member": "Sb", "note": "In 1 of 6 places it took a host atom's site. Its record has doubts on 1 of 6 places.", "r²SCAN": 1.5, "PBEsol": 0.96, "RPBE": 1.44}, {"member": "La", "note": "In 1 of 6 places it took a host atom's site. Its record has doubts on 4 of 6 places.", "r²SCAN": -2.3, "PBEsol": -2.45}, {"member": "Hf", "note": "Its record has doubts on 4 of 6 places.", "r²SCAN": -2.05, "PBEsol": -2.22, "RPBE": -1.58}, {"member": "Ta", "note": "Its record has doubts on 4 of 6 places.", "r²SCAN": -0.88, "PBEsol": -1.17, "RPBE": -0.56}, {"member": "W", "note": "Its record has doubts on 3 of 6 places.", "r²SCAN": 0.25, "PBEsol": -0.11, "RPBE": 0.34}, {"member": "Re", "note": "Its record has doubts on 2 of 6 places.", "PBEsol": 0.66, "RPBE": 1.05}, {"member": "Ir", "note": "In 1 of 6 places it took a host atom's site. Its record has doubts on 2 of 6 places.", "r²SCAN": 0.2, "PBEsol": 0.03, "RPBE": 0.28}, {"member": "Pt", "note": "In 1 of 6 places it took a host atom's site. Its record has doubts on 2 of 6 places.", "r²SCAN": -0.26, "RPBE": -0.15}, {"member": "Au", "note": "In 1 of 6 places it took a host atom's site. Its record has doubts on 1 of 6 places.", "PBEsol": 0.3}, {"member": "Bi", "note": "Its record has doubts on 3 of 6 places.", "r²SCAN": 2.29, "PBEsol": 1.71, "RPBE": 2.27}]}, {"quantity": "the mean barrier of the lowest single hop that was found from where it came to rest, in eV", "methods_and_checks": ["Plane-wave PAW DFT, on paths that a learned potential proposed, in cells of 100 to 120 atoms that learned potentials quenched. The other methods are single points on them, and PBEsol's and RPBE's are scaled to their own volumes. This missed its check. It rests on three loose measurements of Cu's activation energy, with a mark of 25% on average. The last probably includes the energy of solution, and our mean top over the element is 58% under it. We found no value that we could use for amorphous Ta–N, Ta–Si–N, Ti–Si–N, W–N or a carbide. In 32 scored cases in metallic glasses the same barrier was on average 53% off, and too low in all. So these single hops' barriers and rates shouldn't be taken for those of long-range diffusion. No solution energy was checked. Sites differ, so in nitrides and carbides a case's mean solution energy has a standard error of about 0.24 eV (34% of its typical size), and its mean barrier one of 0.23 eV (18%). In other hosts those are 0.16 eV (26%) and 0.18 eV (16%)."], "members": [{"member": "Li", "note": "Its record has doubts on 1 of 6 places.", "PBEsol": 0.75, "RPBE": 0.69}, {"member": "Be", "note": "Its record has doubts on 1 of 6 places.", "r²SCAN": 1.11, "PBEsol": 1.13, "RPBE": 0.99}, {"member": "B", "note": "Its record has doubts on 1 of 6 places.", "PBEsol": 1.05, "RPBE": 1.12}, {"member": "Na", "note": "Its record has doubts on 1 of 6 places.", "r²SCAN": 2.38, "PBEsol": 2.35, "RPBE": 2.19}, {"member": "Mg", "note": "Its record has doubts on 3 of 6 places.", "r²SCAN": 2.01, "PBEsol": 1.95, "RPBE": 1.92}, {"member": "Al", "note": "Its record has doubts on 1 of 6 places.", "r²SCAN": 1.31, "PBEsol": 1.27, "RPBE": 1.18}, {"member": "Si", "note": "In 1 of 6 places it took a host atom's site. Its record has doubts on 2 of 6 places.", "r²SCAN": 1.61, "PBEsol": 1.52, "RPBE": 1.36}, {"member": "K", "note": "5 of 6 places gave a value. In 1 of 6 places it took a host atom's site. Its record has doubts on 2 of 6 places.", "r²SCAN": 2.78, "PBEsol": 2.74, "RPBE": 2.55}, {"member": "Ti", "note": "In 1 of 6 places it took a host atom's site. Its record has doubts on 4 of 6 places.", "r²SCAN": 1.82, "PBEsol": 1.76, "RPBE": 1.64}, {"member": "V", "note": "Its record has doubts on 4 of 6 places.", "r²SCAN": 1.78, "PBEsol": 1.9, "RPBE": 1.71}, {"member": "Cr"}, {"member": "Mn"}, {"member": "Fe"}, {"member": "Co"}, {"member": "Ni"}, {"member": "Cu", "r²SCAN": 0.85, "PBEsol": 0.89, "RPBE": 0.83}, {"member": "Zn", "note": "Its record has doubts on 3 of 6 places.", "r²SCAN": 1.43, "PBEsol": 1.4}, {"member": "Ga", "note": "Its record has doubts on 1 of 6 places.", "PBEsol": 1.37, "RPBE": 1.18}, {"member": "Ge", "note": "In 1 of 6 places it took a host atom's site. Its record has doubts on 1 of 6 places.", "r²SCAN": 1.62, "PBEsol": 1.55, "RPBE": 1.45}, {"member": "Y", "note": "In 1 of 6 places it took a host atom's site. Its record has doubts on 2 of 6 places.", "r²SCAN": 2.69, "PBEsol": 2.56, "RPBE": 2.39}, {"member": "Zr", "note": "Its record has doubts on 2 of 6 places.", "PBEsol": 1.95, "RPBE": 1.7}, {"member": "Nb", "note": "In 1 of 6 places it took a host atom's site. Its record has doubts on 4 of 6 places.", "PBEsol": 1.94, "RPBE": 1.71}, {"member": "Mo", "note": "Its record has doubts on 3 of 6 places.", "r²SCAN": 2.16, "PBEsol": 2.13, "RPBE": 2.05}, {"member": "Ru", "note": "In 1 of 6 places it took a host atom's site. Its record has doubts on 4 of 6 places.", "r²SCAN": 1.74, "PBEsol": 1.81, "RPBE": 1.7}, {"member": "Rh", "note": "Its record has doubts on 3 of 6 places.", "r²SCAN": 1.52, "PBEsol": 1.5, "RPBE": 1.4}, {"member": "Ag", "note": "Its record has doubts on 2 of 6 places.", "PBEsol": 1.8, "RPBE": 1.71}, {"member": "In", "note": "Its record has doubts on 1 of 6 places.", "r²SCAN": 2.59, "PBEsol": 2.55, "RPBE": 2.33}, {"member": "Sn", "note": "In 1 of 6 places it took a host atom's site. Its record has doubts on 4 of 6 places.", "r²SCAN": 2.56, "PBEsol": 2.42, "RPBE": 2.32}, {"member": "Sb", "note": "In 1 of 6 places it took a host atom's site. Its record has doubts on 1 of 6 places.", "r²SCAN": 2.19, "PBEsol": 2.05, "RPBE": 1.92}, {"member": "La", "note": "In 1 of 6 places it took a host atom's site. Its record has doubts on 4 of 6 places.", "r²SCAN": 3.81, "PBEsol": 3.65, "RPBE": 3.37}, {"member": "Hf", "note": "Its record has doubts on 4 of 6 places.", "r²SCAN": 2.0, "PBEsol": 2.01, "RPBE": 1.77}, {"member": "Ta", "note": "Its record has doubts on 4 of 6 places.", "r²SCAN": 1.78, "PBEsol": 1.82, "RPBE": 1.64}, {"member": "W", "note": "Its record has doubts on 3 of 6 places.", "r²SCAN": 2.18, "PBEsol": 2.19, "RPBE": 1.94}, {"member": "Re", "note": "Its record has doubts on 2 of 6 places.", "r²SCAN": 1.65, "PBEsol": 1.59, "RPBE": 1.41}, {"member": "Ir", "note": "In 1 of 6 places it took a host atom's site. Its record has doubts on 2 of 6 places.", "PBEsol": 1.89, "RPBE": 1.69}, {"member": "Pt", "note": "In 1 of 6 places it took a host atom's site. Its record has doubts on 2 of 6 places.", "r²SCAN": 2.18, "PBEsol": 2.12, "RPBE": 1.92}, {"member": "Au", "note": "In 1 of 6 places it took a host atom's site. Its record has doubts on 1 of 6 places.", "r²SCAN": 2.14, "PBEsol": 2.11, "RPBE": 1.91}, {"member": "Bi", "note": "Its record has doubts on 3 of 6 places.", "r²SCAN": 1.7, "RPBE": 1.37}]}, {"quantity": "the mean energy at that hop's top, against the guest's element, in eV", "methods_and_checks": ["Plane-wave PAW DFT, on paths that a learned potential proposed, in cells of 100 to 120 atoms that learned potentials quenched. The other methods are single points on them, and PBEsol's and RPBE's are scaled to their own volumes. This missed its check. It rests on three loose measurements of Cu's activation energy, with a mark of 25% on average. The last probably includes the energy of solution, and our mean top over the element is 58% under it. We found no value that we could use for amorphous Ta–N, Ta–Si–N, Ti–Si–N, W–N or a carbide. In 32 scored cases in metallic glasses the same barrier was on average 53% off, and too low in all. So these single hops' barriers and rates shouldn't be taken for those of long-range diffusion. No solution energy was checked. Sites differ, so in nitrides and carbides a case's mean solution energy has a standard error of about 0.24 eV (34% of its typical size), and its mean barrier one of 0.23 eV (18%). In other hosts those are 0.16 eV (26%) and 0.18 eV (16%)."]}]}